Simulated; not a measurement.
{"formula": "Cu2NiAsO6", "space_group": "C2/c", "property": "band gap and magnetic moments under pressure", "method": {"name": "r²SCAN+U (U = 2.4 eV on Ni), from cells of slightly less and more volume with the shape and atoms relaxed, at 0 K", "program": "dft", "known_error": "In our tests of r²SCAN on nine mostly stiff crystals without moments, the gap's dE/d ln V was on average 1.0 eV from the measured one and its dE/dP 7 meV per GPa, though a soft crystal's error per GPa can be many times that, and those tests say nothing of a magnet's slopes."}, "notes": ["The remaining notes are on the crystal's structure and ground state.", "r²SCAN binds monovalent Cu in oxides too weakly against divalent Cu and the metal, by about 0.1 eV for each Cu atom in our test against measurement. So it makes Cu₂O unstable against CuO and Cu, though the real one is stable.", "r²SCAN+U can choose the wrong magnetic order, or give one to a crystal that really has none."], "caution": "Some of these results are doubtful; see the notes after them.", "structure": {"cell": {"a": 9.62, "b": 8.372, "c": 4.962, "beta": 83.47}, "sites": [["Cu", "8f", 0.2279, 0.1342, 0.2379], ["Ni", "4e", 0, 0.4203, 0.25], ["As", "4e", 0, 0.7778, 0.25], ["O", "8f", 0.1124, 0.2686, 0.0333], ["O", "8f", 0.1052, 0.4097, 0.5857], ["O", "8f", 0.1208, 0.095, 0.5819]], "relaxed_in": "r²SCAN+U (U = 2.4 eV on Ni)", "starting_structure": "a calculated one from the Alexandria database"}, "values": {"gap_slope_with_pressure_meV_per_GPa": 3.7, "gap_slope_with_log_volume_eV": -0.48, "least_direct_gap_slope_with_log_volume_eV": -0.03, "log_moment_slope_with_log_volume": 0.58, "hydrostatic_bulk_modulus_GPa": 129}, "ground_state": {"method": "r²SCAN+U", "program": "dft", "energy_above_hull_meV_per_atom": 109, "band_gap_eV": 0.62, "magnetic_order": "antiferromagnetic"}, "notes_on_the_results": {"notes": ["With 2% less and more volume (steps of 0.02 in ln V), and the shape and atoms relaxed, in the same magnetic order, the pressure changes by +2.86 and −2.29 GPa, which is a bulk modulus of 129 GPa. Each 1% of volume changes a by 0.21%, b by 0.62% and c by 0.17%, and the angles too.", "The r²SCAN+U gap changes by +9 meV when squeezed and by −10 meV when stretched, so dE/d ln V is −0.48 eV and dE/dP is 3.7 meV per GPa.", "The least direct gap changes by 0 meV when squeezed and by −1 meV when stretched, so its dE/d ln V is −0.03 eV and its dE/dP is 0.2 meV per GPa.", "The integral of the spin density's size, which is 0.31 μB per atom, changes by −1.13% when squeezed and by +1.18% when stretched, so d ln m/d ln V is 0.58.", "A slope of under 1 eV in the volume is within the method's error, so even its sign is unsure.", "The remaining notes are on the crystal's structure and ground state.", "The crystal's relaxation moved far from the starting structure.", "The crystal has moments on Cu, which has no U, and in our tests on such compounds the gap in r²SCAN+U was typically a third of HSE06's."]}, "run_times": {"this_property": ["r²SCAN+U relaxation in a fixed cell, 9 runs (20 atoms, 192 k-points, spin-polarised): from 58 s (5 steps) to 2.7 min (6 steps) on 16 vCPUs, summing to 17 min.", "r²SCAN+U single point with band energies, 3 runs (20 atoms, 192 k-points, bands at 59 k-points, spin-polarised): 24 to 53 s each on 16 vCPUs, summing to 2.1 min.", "Together these used 5.1 vCPU-hours."]}}